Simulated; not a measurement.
{"defect": "a vacancy of O", "passivant": "H and OH", "place": "0.3 Å into the Si₀.₅Ge₀.₅ from interface 1, strained Si₀.₅Ge₀.₅(001) under SiO₂", "stack": "SiO₂ on strained Si₀.₅Ge₀.₅(001)", "series": ["the passivants of one O vacancy (at O208, a vacancy of O) in a stack of SiO₂ on strained Si₀.₅Ge₀.₅(001), by the passivant", "H and OH, at the vacancy that O208 leaves in a stack of SiO₂ on Si(001) (model 3), and in stacks of the same bonding, by the channel's share of Ge"], "model": "The clean cell has 208 atoms and is 10.9 × 10.9 Å in the plane. It repeats 18 Å of Si₀.₅Ge₀.₅ and 12 Å of amorphous SiO₂, with no vacuum. In the plane the Si₀.₅Ge₀.₅ has r²SCAN's lattice constant of Si (a = 5.444 Å). The alloy is ordered, but its atoms that bond to the film's anions are all Si, and so are those that bear H. Its band edges are those of a 16-atom cell, which in r²SCAN lay within 0.06 eV (about 10% of the gap) of the mean of six random 64-atom ones. The film is one small, fully bonded network of about 2.2 g/cm³, which stands in for the glass. The channel's atoms with one, two and three bonds to O number 2, 5 and 2 at interface 1, and 2, 5 and 0 at interface 2. The cell has the bonds of a model of SiO₂ on Si(001). That is one of 48 networks that were annealed by switching bonds under a model of springs, with six H atoms on chosen sorts of site. The learned potential PET-MAD relaxed the lowest, and r²SCAN chose among eight for a low energy, a clean gap, a small field in the channel and a usual density. The cell was aged until 47 anneals and pushes with PET-MAD proposed nothing that r²SCAN put 0.01 eV lower. r²SCAN then relaxed its atoms and its period. A real interface has many local structures, and this is only one. The disorder of so small a cell leaves a built-in field of about 0.5 V/nm in the film, in HSE06, which shifts its levels with depth.", "method": "Plane-wave PAW DFT in our DFT code, with waves that fade out about a cutoff of 510 eV and end at 561, the one k-point (¼, ¼, ¼) and 0.01 eV of Gaussian smearing. The meta-GGA r²SCAN and the screened hybrid HSE06 each relaxed all the atoms, at a fixed lattice. The learned potential PET-MAD, which knows no charge, relaxed 46 starts of the bare defect and 62 with the passivant, and proposed their forms. Rough neutral single points, and then the relaxed states' orbitals, suggested which charges could be stable with the Fermi level between about -1.6 and 2.5 eV on HSE06's scale below. No charge past ±4 was tried, nor past ±2 in a cell that differs from the clean one only by an O atom or an added H. r²SCAN relaxed the likeliest forms, and any that were built by rule, with the charge +2, +1 or 0 when bare and +2, +1, 0, −1 or −2 with the passivant. In each charge that the bare defect or the passivated one held, it also relaxed any new form among the lowest two that another learned potential found from those forms and 32 or more distortions. For the bare and the passivated defect that search had two rounds, whose starts and forms are counted together, repeats included. The second had more and other distortions, and handed up to twice as many forms to r²SCAN. HSE06 relaxed the lowest of them, and further starts. Each charge's lowest state was then solved again with a free spin and a search for lower electronic states. A charge counts only if it stays at the defect, and its periodic images are removed by this study's own solution of Komsa and Pasquarello's model for layered dielectrics. The single points are only of the charges that HSE06 holds. So small a cell can't show a shallow level. A layer's band edges are calculated apart, in the same functional on a k-mesh, and lined up by the potential at its inner atoms. They are the bulk material's, and lack a thin layer's confinement, though a monolayer's are those of the lone sheet. A crystal's have r²SCAN's shift from spin–orbit coupling, which nothing else has, and a glass's lie in the tails of its bands. No energy has vibrations or temperature.", "known_errors": "Against 10 measured activation energies of H₂'s reaction with dangling bonds and of the H's loss, with zero-point terms, HSE06 was 0.35 eV off on average (16% of their size). That missed our marks, but beat predicting no change between like cases. The others' mean misses were: HISS 0.36 eV (17%), r²SCAN 0.39 eV (18%). At the Si and Ge of a channel, its barriers counted from H₂ in the gas were on average 0.33 eV too low (21%), and its energies to free an H atom 0.48 eV too high (18%). Some of the measured barriers count from H₂ dissolved in the oxide, which could move that first error by 0.1 eV (6%) either way. Those are all in Si, SiGe, SiC or SiO₂, and no other material's, passivant's or step's energy was checked. r²SCAN's anharmonic X–H stretches were on average 2.6% from 12 measured ones, some of them on free surfaces. That failed our check, as it did no better between like cases than predicting no change. Against 10 measured levels of dangling bonds at Si and SiC under SiO₂, HSE06 was 0.58 eV off on average (28% of the gap). That failed our check, as it did no better between like cases than predicting no change. On Si its +1/0 levels were on average 0.31 eV too low (28%), and its 0/−1 levels 0.13 eV too high (12%). On SiC those of a C adatom over a second-layer C, which may not be the measured centre, were 2.01 eV too high (62%). Against 46 measured levels of main-group defects in bulk crystals, placed in the middle of such stacks' channels, HSE06 gave a value for 43, and was 0.13 eV off on average (7% of the gap). That missed our marks, but beat predicting no change between like cases. Against 24 measured levels of transition metals placed likewise, HSE06 was 0.18 eV off on average (13% of the gap). That passed our check. Against 9 measured levels in insulators, which are less surely assigned, HSE06 gave a value for 7, and was 0.54 eV off on average (8% of the insulator's calculated gap), mostly too low. That missed our marks, but beat predicting no change between like cases. Against 36 measured valence offsets at insulators, HSE06 was 0.73 eV off on average (36% of their size), mostly too low. That missed our marks, but beat predicting no change between like cases. HSE06's isotropic hyperfine couplings were a median of 22% from 9 measured ones. That missed our marks, but beat predicting no change between like cases. This stack's HSE06 barrier for electrons from Si₀.₅Ge₀.₅ into amorphous SiO₂, as a mean over its interfaces, is 0.70 eV (23%) under one laboratory's measurement. A 4×4 k-mesh moved r²SCAN's formation energies of seven defects by up to 0.03 eV (about 1%) in a stack on Si that is 12 Å wide, and a Si vacancy's by 0.18 eV (about 5%) in one of 11 Å. The search for forms had one round unless the method says two, and it can miss a lower one, above all in a glass. After one round, a harder search put some charge over 0.1 eV lower in r²SCAN in 18 of 70 random defects, by 0.55 eV on average (19% of those formation energies) and up to 1.3. After two, a third round did so in 8 of 50 others, by 0.47 eV on average (23% of those formation energies) and up to 1.0. A state with fewer than two unpaired electrons had our DFT code's light search for lower electronic states, and its standard one lowered none of 180 such states. In 139 defects, VASP's r²SCAN levels on the same structures differed by 0.02 eV on average (0.8% of the first layer's HSE06 gap). In 73 cases drawn at random, a wider search from another seed found a passivated form over 0.1 eV lower in r²SCAN for 21, by up to 3.44 eV (74% of its binding energy). In 69 cases, VASP's r²SCAN binding energy on the same structures differed by 0.03 eV on average (0.5%).", "notes": ["In each charge the search preferred forms in which each group stays whole. One with other bonds can be lower.", "Bare: Other charges were tried only in r²SCAN, which gave none that HSE06 took up. This cell can't show a shallow level.", "With the passivant: Other charges were tried only in r²SCAN, which gave none that HSE06 took up. This cell can't show a shallow level."], "conventions": "Edges, levels and orbitals count from each functional's own valence edge of Si₀.₅Ge₀.₅, where that layer comes nearest to the bare defect. A built-in field makes that edge vary with depth, which moves any energy that changes the charge. A binding energy is what it takes to remove the passivant, and a reaction energy is negative where passivation gives energy off. An energy at an edge or at mid-gap has the Fermi level there in Si₀.₅Ge₀.₅, and each defect in its lowest held charge. Atoms keep their numbers in the clean stack, added ones follow those, and z runs across the layers. Each near atom is at its periodic image nearest the defect, so a bond may cross the cell's edge. An IAO charge is an atom's charge in our DFT code's intrinsic atomic orbitals.", "band_edges_eV": {"HSE06": {"Si₀.₅Ge₀.₅": {"valence": 0.0, "conduction": 0.74}, "amorphous SiO₂": {"valence": -3.99, "conduction": 3.48}}, "HISS": {"Si₀.₅Ge₀.₅": {"valence": 0.0, "conduction": 0.98}, "amorphous SiO₂": {"valence": -4.53, "conduction": 4.01}}, "TASK": {"Si₀.₅Ge₀.₅": {"valence": 0.0, "conduction": 0.72}, "amorphous SiO₂": {"valence": -3.81, "conduction": 4.69}}, "r²SCAN": {"Si₀.₅Ge₀.₅": {"valence": 0.0, "conduction": 0.42}, "amorphous SiO₂": {"valence": -3.38, "conduction": 2.99}}, "G₀W₀ from HSE06, in the bulk crystal, on HSE06's scale, with no like correction to the defect's levels": {"known_error": "G₀W₀'s edges aren't shown to be better than the hybrids'. It has no vertex terms or vibrations, its gap of Si is 1.41 eV, or 26% over the 1.12 measured at room temperature, and a start from r²SCAN made seven crystals' gaps 6 to 15% narrower.", "Si₀.₅Ge₀.₅": {"valence": -0.55, "conduction": 0.43}}}, "binding_energy_eV": {"against a free H atom and a free OH radical": {"with both in charge 0": {"HSE06": 6.44, "HISS": 6.66, "r²SCAN": 6.67}, "at the valence edge": {"HSE06": 6.44, "HISS": 6.66, "r²SCAN": 6.67}, "at mid-gap": {"HSE06": 6.44, "HISS": 6.66, "r²SCAN": 6.67}, "at the conduction edge": {"HSE06": 6.44, "HISS": 6.66, "r²SCAN": 6.67}}}, "reaction_energy_at_mid-gap_eV": {"exchanging atoms with H₂ molecules and O₂ molecules": {"HSE06": -3.78, "HISS": -4.17, "r²SCAN": -3.89}, "from H₂O": {"HSE06": -1.17, "HISS": -1.41, "r²SCAN": -1.4}}, "effect on the gap of Si₀.₅Ge₀.₅": {"bare, it is neutral across the gap; with the passivant, it is neutral across the gap": ["HSE06", "HISS", "r²SCAN"]}, "lowest_held_charges_as_the_Fermi_level_rises_through_that_gap": {"bare": {"HSE06": ["0"], "HISS": ["0"], "TASK": ["0"], "r²SCAN": ["0"]}, "passivated": {"HSE06": ["0"], "HISS": ["0"], "r²SCAN": ["0"]}}, "charge_transition_levels_eV": {"bare": "No deep level was found.", "passivated": "No deep level was found."}, "agreement_of_the_functionals": {"spread_of_the_binding_energy_at_mid-gap": "0.23 eV, or 4% of HSE06's binding energy", "all_give_the_reaction_with_the_elements_one_sign": true, "all_give_one_effect_on_the_gap": true}, "bare_at_mid-gap_in_HSE06": [{"charge": "0", "net_spin_moment_mu_B": 0, "atoms": [{"atom": "Si99", "bonds_angstrom": {"O190": 1.657, "Si92": 2.361, "Ge91": 2.398, "Si98": 2.613}, "bond_angles_degrees": [99.5, 102.9, 105.4, 107.1, 111.6, 127.8], "iao_charge": 0.58, "iao_charge_in_the_clean_stack": 1.11}, {"atom": "Si98", "bonds_angstrom": {"O203": 1.658, "Ge95": 2.321, "Si90": 2.322, "Si99": 2.613}, "bond_angles_degrees": [96.2, 102.0, 108.2, 109.8, 111.8, 128.6], "iao_charge": 0.58, "iao_charge_in_the_clean_stack": 1.08}], "distances_across_the_defect_angstrom": {"Si99–Si98": 2.61}, "new_bonds_angstrom": {"Si98–Si99": 2.61}, "largest_move_of_a_host_atom_angstrom": {"within 5 Å": 0.28, "beyond": 0.21}, "included_correction_for_periodic_images_eV": 0.0}], "passivated_in_HSE06": [{"charge": "0", "net_spin_moment_mu_B": 0, "atoms": [{"atom": "H209", "bonds_angstrom": {"Si99": 1.513}, "iao_charge": -0.19}, {"atom": "O210", "bonds_angstrom": {"H211": 0.963, "Si98": 1.651}, "bond_angles_degrees": [118.4], "iao_charge": -0.83}, {"atom": "H211", "bonds_angstrom": {"O210": 0.963}, "iao_charge": 0.41}, {"atom": "Si99", "bonds_angstrom": {"H209": 1.513, "O190": 1.646, "Si92": 2.308, "Ge91": 2.34}, "bond_angles_degrees": [93.8, 95.6, 100.9, 113.9, 119.4, 122.5], "iao_charge": 0.73, "iao_charge_in_the_clean_stack": 1.11}, {"atom": "Si98", "bonds_angstrom": {"O203": 1.624, "O210": 1.651, "Ge95": 2.292, "Si90": 2.315}, "bond_angles_degrees": [104.2, 106.9, 108.0, 110.0, 111.5, 116.0], "iao_charge": 1.07, "iao_charge_in_the_clean_stack": 1.08}], "distances_across_the_defect_angstrom": {"Si99–Si98": 4.11}, "new_bonds_angstrom": {"Si98–O210": 1.65, "Si99–H209": 1.51, "O210–H211": 0.96}, "largest_move_of_a_host_atom_angstrom": {"within 5 Å": 0.91, "beyond": 0.17}, "included_correction_for_periodic_images_eV": 0.0, "near_atoms_angstrom": {"O210": [0.78, -0.74, 0.15], "H211": [1.0, -0.33, 0.99], "Si99": [-1.3, 0.81, -0.77], "O190": [-1.4, 0.9, 0.87], "Si98": [1.86, -1.8, -0.51], "Si92": [0.39, 1.84, -1.97], "Ge91": [-2.29, -1.0, -1.88], "H209": [-2.38, 1.78, -1.17], "O200": [2.24, 1.16, 2.15], "Si131": [-2.75, 1.35, 1.64], "O108": [-0.19, -3.67, -0.17], "O203": [2.68, -2.51, 0.7], "Si105": [2.87, 2.18, 1.01], "Si90": [0.54, -3.33, -1.65], "Ge95": [3.4, -0.66, -1.78], "O183": [0.56, 0.92, 4.12], "O196": [-3.43, 2.64, 0.92], "Si117": [2.08, 1.32, 3.77], "Si83": [-0.97, 3.14, -3.36], "Ge88": [-3.78, 0.39, -3.19], "Si104": [-3.88, 3.36, -0.5], "Si89": [-2.4, 4.36, -2.01], "Si96": [-5.08, 1.86, -1.8]}}], "hydrogen's_vibrations_in_r²SCAN": {"charge": "0", "stretches_with_only_that_bond's_atoms_moving_per_cm": [{"bond": "Si99–H209", "length_angstrom": 1.51, "with_H": {"harmonic": 2017, "anharmonic_fundamental": 1934}, "with_D": {"harmonic": 1451, "anharmonic_fundamental": 1408}}, {"bond": "O210–H211", "length_angstrom": 0.967, "with_H": {"harmonic": 3730, "anharmonic_fundamental": 3546}, "with_D": {"harmonic": 2716, "anharmonic_fundamental": 2617}}]}, "higher_forms_with_the_passivant": {"charge 0": {"r²SCAN": [{"eV_higher": 0.14, "net_spin_moment_mu_B": 0, "new_bonds_angstrom": {"Si98–O210": 1.64, "Si99–H209": 1.47, "O210–H211": 0.97}}, {"eV_higher": 0.42, "net_spin_moment_mu_B": 0, "new_bonds_angstrom": {"Si98–H209": 1.49, "Si99–O210": 1.64, "O210–H211": 0.96}}, {"eV_higher": 0.49, "net_spin_moment_mu_B": 0, "new_bonds_angstrom": {"Si98–H209": 1.48, "Si99–O210": 1.65, "O210–H211": 0.96}}]}}, "charges_tried_and_not_held_with_the_passivant": {"r²SCAN": {"+2": "a hole lay in the stack's own filled states, wholly or in part", "+1": "a hole lay in the stack's own filled states, wholly or in part", "−1": "an electron lay in the stack's own empty states, wholly or in part", "−2": "an electron lay in the stack's own empty states, wholly or in part"}}, "run_times": ["r²SCAN relaxation in our DFT code, 12 runs (207 to 208 atoms): 57 to 494 s each on 16 vCPUs (AMD EPYC, Intel Xeon).", "search of the defect's forms with the learned potential PET-MAD, 4 runs (207 to 210 atoms): 253 to 421 s each on 16 vCPUs (AMD EPYC, Intel Xeon).", "r²SCAN single point with a search for lower states in our DFT code, 2 runs (207 to 208 atoms): 113 to 159 s each on 16 vCPUs (AMD EPYC).", "r²SCAN rough single points on the proposed forms in our DFT code, 6 runs (207 to 210 atoms): 72 to 279 s each on 16 vCPUs (AMD EPYC, AMD EPYC 9755, Intel Xeon, Intel Xeon 6975P-C).", "relaxations with a learned potential, and not DFT, 4 runs (207 to 210 atoms): 5 to 15 s each on one shared H100.", "HSE06 relaxation in our DFT code (208 atoms): 292 s on 16 vCPUs (AMD EPYC).", "HSE06 single point with a search for lower states in our DFT code, 2 runs (207 to 208 atoms): 31 to 32 s each on one H200.", "HSE06 relaxation in our DFT code (207 atoms): 20 s on one H200.", "HISS single point with a search for lower states in our DFT code (207 atoms): 59 s on one H200.", "HISS single point with a search for lower states in our DFT code, 2 runs (208 to 210 atoms): 53 to 64 s each on one H100.", "TASK single point with a search for lower states in our DFT code, 2 runs (207 to 208 atoms): 99 to 202 s each on 16 vCPUs (AMD EPYC).", "r²SCAN relaxation in our DFT code, 12 runs (210 atoms): 11 to 21 s each on one H100.", "r²SCAN single point with a search for lower states in our DFT code (210 atoms): 11 s on one H100.", "HSE06 relaxation in our DFT code (210 atoms): 18 s on one H100.", "HSE06 single point with a search for lower states in our DFT code (210 atoms): 36 s on one H100.", "r²SCAN displacements of hydrogen in our DFT code (210 atoms): 832 s on 16 vCPUs (AMD EPYC 9755)."]}